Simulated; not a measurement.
{"formula": "Mg4Se3S", "space_group": "Pm-3m", "property": "spin–orbit splittings at the band edges", "method": {"name": "r²SCAN with spin–orbit coupling", "program": "dft", "known_error": "In our tests on 11 semiconductors with no atom heavier than tellurium, r²SCAN's split-off energies were typically 5% under the measured ones (in Carrier and Wei, arXiv:cond-mat/0403409), while its gaps are usually too narrow, and its spin splittings have had only one test against measurement (Sakano et al., arXiv:1205.3005)."}, "notes": ["The bands, and so the gap, were made self-consistent with spin–orbit coupling, with no atom moved.", "The crystal has an inversion, which with time reversal keeps every level twofold, so no band's spins are split.", "The remaining notes are on the crystal's structure and ground state.", "The gap in r²SCAN is typically 20 to 30% too narrow, by our tests."], "caution": "The crystal's structure or ground state is in some doubt; see the notes after the results.", "structure": {"cell": {"a": 5.41}, "sites": [["Mg", "1a", 0, 0, 0], ["Mg", "3c", 0, 0.5, 0.5], ["Se", "3d", 0.5, 0, 0], ["S", "1b", 0.5, 0.5, 0.5]], "relaxed_in": "r²SCAN", "starting_structure": "a calculated one from the Alexandria database"}, "values": {"r²SCAN_gap_without_the_coupling_eV": 2.6, "r²SCAN_gap_with_the_coupling_eV": 2.49, "valence_top_at": "Γ", "conduction_bottom_at": "Γ", "valence_split_off_energy_eV": 0.34, "valence_spin_splitting_meV": 0, "valence_spin_splitting_coefficient_α_eV_Å": 0, "conduction_spin_splitting_meV": 0, "conduction_spin_splitting_coefficient_α_eV_Å": 0}, "ground_state": {"method": "r²SCAN", "program": "dft", "energy_above_hull_meV_per_atom": 24, "magnetic_order": "none"}, "notes_on_the_results": {"notes": ["Without the coupling, the valence edge at Γ is a threefold level. With it, the edge there is fourfold, counting spins, and a twofold level lies 336 meV lower, which is the split-off energy.", "Without the coupling, the conduction edge isn't a threefold level that lies clear of the other bands, so it gets no split-off energy.", "The remaining notes are on the crystal's structure and ground state.", "Another structure of this formula, one from Alexandria in space group Pmn2_1, lies 16 meV per atom below the crystal."]}, "run_times": {"this_property": ["r²SCAN+SOC single point with band energies (8 atoms, 54 k-points, with a search for the band edges over many further k-points): 5 s on 16 vCPUs (AMD EPYC)."]}}